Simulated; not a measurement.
{"formula": "Na2Tl2MnO6", "space_group": "C2/m", "property": "altermagnetism and spin splitting", "method": {"name": "r²SCAN", "program": "dft", "known_error": "Its classing of a given order agreed with a second analysis for all 137 antiferromagnets in our tests, so it is as sure as the calculated order and structure."}, "notes": ["These values belong to the calculated collinear order, which may well not be the real one, and another order would have others.", "In the calculated order, spins are opposed in all of the Mn–Mn pairs at 5.55 Å and in none at 5.65 Å. The real crystal's pattern can be another.", "The values leave out spin–orbit coupling.", "The remaining notes are on the crystal's structure and ground state.", "r²SCAN can choose the wrong magnetic order, or give one to a crystal that really has none."], "caution": "The crystal's structure or ground state is in some doubt; see the notes after the results.", "structure": {"cell": {"a": 5.655, "b": 9.542, "c": 5.775, "beta": 107.58}, "sites": [["Na", "4g", 0, 0.1592, 0], ["Tl", "4h", 0, 0.3359, 0.5], ["Mn", "2c", 0, 0, 0.5], ["O", "4i", 0.2184, 0, 0.3035], ["O", "8j", 0.2012, 0.146, 0.6996]], "relaxed_in": "r²SCAN", "starting_structure": "a calculated one from the Alexandria database"}, "values": {"is_altermagnet": false, "largest_spin_moment_within_a_sphere_μB": 2.56}, "ground_state": {"method": "r²SCAN", "program": "dft", "energy_above_hull_meV_per_atom": 76, "magnetic_order": "antiferromagnetic"}, "notes_on_the_results": {"notes": ["It isn't an altermagnet, since a translation takes one spin's atoms to the other's, which makes the two spins' bands the same at every k-point. None of the orders that were searched is one.", "The remaining notes are on the crystal's structure and ground state.", "A non-collinear magnetic order, of which none was calculated, is likely to be lower.", "Without a U, the gap in r²SCAN of a compound with moments on an open d shell can be several times too narrow."]}}